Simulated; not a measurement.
{"formula": "MgAl2Te3Se", "space_group": "P1", "property": "infrared spectrum", "method": {"name": "r²SCAN+rVV10, from the harmonic vibrations at Γ and the Born charges, with the response to a field in r²SCAN", "program": "dft", "known_error": "In our tests of r²SCAN on 200 measured infrared and Raman lines of 41 crystals, half of the frequencies were within 1.6% and nine in ten within 7%, soft ones worst, but no intensity was compared with a measurement."}, "notes": ["By symmetry, the optical modes are 18A, seen in both Raman and infrared spectra.", "Only a few kinds of bond are examined in naming a mode's motion, so it may also stretch others.", "The lines are at their harmonic, transverse frequencies. Stability away from Γ wasn't calculated. Intensities are areas, averaged over directions and for a mole of the formula as it's written. A relative one has the largest as 100. Only the main shares of the kinetic energy are given.", "The values leave out spin–orbit coupling.", "The remaining notes are on the crystal's structure and ground state.", "The gap in r²SCAN+rVV10 is typically 20 to 30% too narrow, by our tests.", "With spin–orbit coupling a gap in r²SCAN+rVV10 is usually too narrow, so it needn't be nearer the real one than the gap without."], "caution": "Some of these results are doubtful; see the notes after them.", "structure": {"cell": {"a": 6.065, "b": 6.126, "c": 7.12, "alpha": 115.15, "beta": 113.92, "gamma": 90.99}, "sites": [["Mg", "1a", 0, 0, 0], ["Al", "1a", 0.5259, 0.5261, 0.0039], ["Al", "1a", 0.7603, 0.286, 0.5198], ["Te", "1a", 0.1463, 0.1438, 0.7357], ["Te", "1a", 0.4037, 0.8854, 0.2825], ["Te", "1a", 0.9043, 0.4293, 0.2813], ["Se", "1a", 0.6249, 0.6222, 0.7473]], "relaxed_in": "r²SCAN+rVV10", "starting_structure": "a calculated one from the Open Quantum Materials Database"}, "values": {"infrared_active_lines": 18, "strongest_line_cm-1": 277, "its_intensity_km_per_mol": 346, "total_intensity_km_per_mol": 2162, "highest_polar_longitudinal_frequency_cm-1": 364, "lines": [{"frequency_cm-1": 63, "symmetry": "A", "relative_intensity": 0, "raman_active": true, "kinetic_energy": "Te 80%"}, {"frequency_cm-1": 69, "symmetry": "A", "relative_intensity": 1, "raman_active": true, "kinetic_energy": "Te 71%, Se 20%"}, {"frequency_cm-1": 90, "symmetry": "A", "relative_intensity": 0, "raman_active": true, "kinetic_energy": "Te 76%"}, {"frequency_cm-1": 94, "symmetry": "A", "relative_intensity": 0, "raman_active": true, "kinetic_energy": "Te 83%"}, {"frequency_cm-1": 100, "symmetry": "A", "relative_intensity": 0, "raman_active": true, "kinetic_energy": "Te 64%, Se 22%"}, {"frequency_cm-1": 102, "symmetry": "A", "relative_intensity": 1, "raman_active": true, "kinetic_energy": "Te 79%"}, {"frequency_cm-1": 111, "symmetry": "A", "relative_intensity": 2, "raman_active": true, "kinetic_energy": "Se 59%, Te 37%"}, {"frequency_cm-1": 143, "symmetry": "A", "relative_intensity": 0, "raman_active": true, "kinetic_energy": "Te 57%, Se 39%"}, {"frequency_cm-1": 164, "symmetry": "A", "relative_intensity": 0, "raman_active": true, "kinetic_energy": "Te 59%, Se 38%"}, {"frequency_cm-1": 237, "symmetry": "A", "relative_intensity": 56, "raman_active": true, "kinetic_energy": "Mg 81%, Te 16%"}, {"frequency_cm-1": 244, "symmetry": "A", "relative_intensity": 58, "raman_active": true, "kinetic_energy": "Mg 82%, Te 15%"}, {"frequency_cm-1": 264, "symmetry": "A", "relative_intensity": 69, "raman_active": true, "kinetic_energy": "Mg 71%, Se 17%"}, {"frequency_cm-1": 277, "symmetry": "A", "relative_intensity": 100, "raman_active": true, "kinetic_energy": "Al 77%"}, {"frequency_cm-1": 296, "symmetry": "A", "relative_intensity": 93, "raman_active": true, "kinetic_energy": "Al 84%"}, {"frequency_cm-1": 309, "symmetry": "A", "relative_intensity": 59, "raman_active": true, "kinetic_energy": "Al 81%", "motion": "stretches Al–Se"}, {"frequency_cm-1": 331, "symmetry": "A", "relative_intensity": 71, "raman_active": true, "kinetic_energy": "Al 90%"}, {"frequency_cm-1": 335, "symmetry": "A", "relative_intensity": 84, "raman_active": true, "kinetic_energy": "Al 85%"}, {"frequency_cm-1": 352, "symmetry": "A", "relative_intensity": 29, "raman_active": true, "kinetic_energy": "Al 87%", "motion": "stretches Al–Se"}]}, "ground_state": {"method": "r²SCAN+rVV10", "program": "dft", "energy_above_hull_meV_per_atom": 10, "magnetic_order": "none"}, "notes_on_the_results": {"notes": ["The second strongest line, at 296 cm⁻¹, is 93% as strong as the strongest, so a small error could make them change places.", "The Born charges, as means over directions and each element's atoms, are 2.02 for Mg, 2.42 for Al, −1.61 for Te and −2.02 for Se. A line's dipole needn't follow from the mean Born charges, since their principal values run from −2.19 to −0.81 for Te and from −2.71 to −1.22 for Se."]}, "run_times": {"this_property": ["r²SCAN+rVV10 finite-difference Γ-point phonons with their ground state (7 atoms, 96 k-points): 2.2 min on 16 vCPUs (AMD EPYC).", "r²SCAN DFPT permittivity and Born charges with their ground state (7 atoms, 96 k-points, further k-points of its own for the field's response): 24 s on 16 vCPUs (AMD EPYC).", "Together these used 41 vCPU-minutes."]}}